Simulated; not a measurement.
{"formula": "Mg2Ir5Si3", "space_group": "Cmc2_1", "property": "Bader charges", "method": {"name": "r²SCAN, with Bader's analysis of the density", "program": "our DFT code", "known_error": "In our tests on over 100 crystals, our DFT code's and VASP's mean charges of an element differed by 0.01 e in the median, and by about 0.3 e at most, in perchlorates, where our DFT code's match a calculation with all the electrons."}, "notes": ["Sites are numbered by element in the order of the structure's list, and are given only where an element's atoms differ by 0.05 e or more.", "A Bader charge is not an oxidation state: in a salt it's usually smaller, and in an alloy it also counts how the atoms share the space.", "Our own script averages the atoms' charges, and gives any maximum of the density on a bond between two like atoms of a non-metal or metalloid to those atoms.", "Electrons between the atoms, as in an electride, count as an atom's unless the density has a maximum there.", "The values leave out spin–orbit coupling."], "structure": {"cell": {"a": 3.975, "b": 24.11, "c": 6.02}, "sites": [["Mg", "4a", 0, 0.0155, 0], ["Mg", "4a", 0, 0.3319, 0.0335], ["Ir", "4a", 0, 0.0941, 0.3537], ["Ir", "4a", 0, 0.204, 0.8225], ["Ir", "4a", 0, 0.2061, 0.272], ["Ir", "4a", 0, 0.3705, 0.5365], ["Ir", "4a", 0, 0.4463, 0.1752], ["Si", "4a", 0, 0.1066, 0.7649], ["Si", "4a", 0, 0.2737, 0.5485], ["Si", "4a", 0, 0.4571, 0.7859]], "relaxed_in": "r²SCAN", "starting_structure": "a calculated one from the Alexandria database"}, "values": {"mean_charges_e": {"Mg": 1.65, "Ir": -1.43, "Si": 1.28}, "charges_of_unlike_sites_e": {"Ir1": -1.51, "Ir2": -1.48, "Ir3": -1.28, "Ir4": -0.86, "Ir5": -2.02, "Si1": 1.01, "Si2": 1.72, "Si3": 1.1}, "mean_basin_volumes_Å3": {"Mg": 5.1, "Ir": 21.2, "Si": 9.3}}, "ground_state": {"method": "r²SCAN", "program": "our DFT code", "energy_above_hull_meV_per_atom": 62, "magnetic_order": "none"}, "run_times": {"this_property": ["Our DFT code, r²SCAN single point with Bader charges (20 atoms, 360 k-points): 66 s on 16 vCPUs (AMD EPYC)."]}}